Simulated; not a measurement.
{"step": "CH2CC* + O* → CHCC* + OH*", "face": "Ir(211)", "about": "Part of a network of reactions for the thermal atomic layer deposition of Ir on itself. The slab was cut from the crystal at rev-vdW-DF2's lattice (a = 3.859 Å), and is 8.5 Å thick, with its lowest 50% of atoms held. It has (111) terraces three atoms wide, between (100) steps. In rev-vdW-DF2's tests of this slab with Cl, CO and an adatom, a finer k-mesh than the energies' moved an energy of adsorption by up to 0.008 eV (0.4%), a wider cell (where the site was the same) by 0.009 eV (0.5%), and more held layers by 0.02 eV (1.2%), where the percentages are of those energies' mean size.", "method": "Plane-wave PAW DFT in our DFT code. rev-vdW-DF2 made the structures and vibrations, from starts that learned potentials proposed, and r²SCAN+rVV10, optB88-vdW and RPBE are single points on those structures. optB88-vdW is close kin to rev-vdW-DF2, so their agreement shows little, and RPBE has no dispersion, so it binds large fragments too weakly. A star marks what is adsorbed. Each fragment is alone in its cell on a clean face, where a film that grows is crowded and rough. Energies are electronic, with no zero-point energy unless they say so. The slab is Ir72, with its lowest 36 atoms held, in a cell of 1.09 nm² by 25 Å, with a dipole correction. Its k-mesh is 2×2 shifted for structures and 3×3 shifted for energies, which are extrapolated from a Gaussian smearing of 0.2 eV. Each energy had a search for lower electronic states. rev-vdW-DF2's also tested for a magnet, and the other methods have spin only where it found one. Wavenumbers are with the slab held still, so by the reduced mass the stretch of a bond to one of its atoms is too low, by up to about half where that atom is much the lighter. Reactants and products are each at their lowest found, and apart, from runs that aren't among those timed here. Atoms count as bonded within 1.22 times the sum of their covalent radii plus 0.1 Å, and hollows of different stacking aren't told apart.", "search": "The learned potential PET-MAD began 18 scans and 40 guesses with the bonds half made, and refined the lowest, which it also tried at 24 other places. Another learned potential climbed from 32 copies of the lowest tops. DFT tried 3 of the lowest paths, and a lower one may exist. Moves between sites and conformers are taken to be faster than the step. One calculator jumped between all these structures, which is the likely cause of any warning on its trajectory's energy.", "known_errors": ["Against 15 barriers of small molecules on Ru, Rh, Ir and NiAl, derived from measurements (three are those of functionals that match molecular beams, one of them RPBE), the mean absolute error was 0.41 eV (46% of the mean size) in rev-vdW-DF2, 0.50 (55%) in r²SCAN+rVV10, 0.35 (39%) in optB88-vdW and 0.16 (18%) in RPBE. On average rev-vdW-DF2 put the 7 from the gas 0.56 eV (77%) too low, the 5 splittings on the surface 0.29 eV (31%) too low and the 3 recombinations 0.28 eV (22%) too high. In rev-vdW-DF2, 29 differences between them of over 0.2 eV (0.87 on average) were 58% off, and 86% had the right sign. So rev-vdW-DF2 missed our pass mark (0.2 eV and 25%, with differences under 50% off and 85% right in sign). RPBE met it. Trends between faces are barely tested. No measured case had a halogen, a precursor or a large ligand, or was on Mo or a silicide.", "A random 162 steps were searched again on PET-MAD alone, about three times as hard and from another seed. In rev-vdW-DF2 its top was over 0.1 eV lower (about 14% of a typical barrier) in 24, and that much higher in 11. Only 10 of the lower ones were converged saddles that lead to the products, and those were at most 0.5 eV lower.", "As a test of the program alone, VASP made r²SCAN+rVV10 single points on the same structures for 1099 steps of smaller fragments without spin. Its barriers differed from our DFT code's by a mean 0.004 eV (0.6% of their mean size), and by at most 0.03."], "outcome": "The top is a saddle that was converged on DFT's forces, with a negative curvature along its mode. DFT relaxations from its two sides gave the structures before and after it. Those could stop at 0.05 eV/Å, so either may be a shelf and no true minimum.", "top_above_the_reactants_eV": {"rev-vdW-DF2": 2.08, "r²SCAN+rVV10": 2.22, "optB88-vdW": 2.13, "RPBE": 2.09, "range": "0.14 eV, 7% of their mean size (0.14 eV without RPBE)"}, "reaction_energy_eV": {"rev-vdW-DF2": 0.62, "r²SCAN+rVV10": 0.58, "optB88-vdW": 0.67, "RPBE": 0.67, "range": "0.09 eV, 14% of their mean size (0.09 eV without RPBE)", "signs": "agree"}, "rates": {"about": "By transition-state theory, at kT/h over the highest in free energy of the top and the two sides, with no tunnelling, diffusion or count of equivalent paths. Where two fragments meet, a constant is per site, and is to be multiplied by both coverages. The adsorbate's atoms vibrate harmonically on a rigid slab, with imaginary modes and those under 50 cm⁻¹ raised to that, which understates the entropy of what is loosely bound.", "°C": [200, 300, 400], "forward": {"rev-vdW-DF2_zero_point_change_to_the_top_eV": -0.19, "rev-vdW-DF2_prefactor_over_the_top_at_300_°C_per_s": "1.1e+13", "log10_rate_constant_per_s": {"rev-vdW-DF2": [-7.2, -3.6, -1.1], "r²SCAN+rVV10": [-8.7, -4.9, -2.1], "optB88-vdW": [-7.7, -4.0, -1.4], "RPBE": [-7.4, -3.7, -1.2], "range": [1.5, 1.3, 1.0], "range_without_RPBE": [1.5, 1.3, 1.0]}}, "backward": {"rev-vdW-DF2_zero_point_change_to_the_top_eV": -0.14, "rev-vdW-DF2_prefactor_over_the_top_at_300_°C_per_s": "2.7e+12", "log10_rate_constant_per_s": {"rev-vdW-DF2": [-1.6, 0.9, 2.6], "r²SCAN+rVV10": [-3.6, -0.8, 1.2], "optB88-vdW": [-1.6, 0.8, 2.6], "RPBE": [-1.2, 1.1, 2.8], "range": [2.4, 1.9, 1.6], "range_without_RPBE": [2.0, 1.7, 1.4]}}}, "in_rev-vdW-DF2": {"apart": {"CH2CC*": "C to 3 Ir; C to 2 Ir; C to 1 Ir", "O*": "O to 2 Ir", "CHCC*": "C to 3 Ir; C to 2 Ir (×2)", "OH*": "O to 2 Ir"}, "along_the_path": {"before": {"eV_against_the_top_on_the_structures_mesh": -1.33, "parting_C3–H5_Å": 1.1, "forming_H5–O6_Å": 2.93, "bonded": "C to 3 Ir; C to 2 Ir; C to 1 Ir; O to 1 Ir"}, "top": {"eV_against_the_top_on_the_structures_mesh": 0.0, "parting_C3–H5_Å": 1.47, "forming_H5–O6_Å": 1.19, "bonded": "C to 3 Ir; C to 2 Ir; C to 1 Ir; O to 1 Ir"}, "after": {"eV_against_the_top_on_the_structures_mesh": -0.99, "parting_C3–H5_Å": 3.35, "forming_H5–O6_Å": 0.98, "bonded": "C to 3 Ir; C to 2 Ir (×2); O to 1 Ir"}}, "at_the_top": {"bonds_to_the_slab_Å": {"C1–Ir(s)": [2.03, 2.05, 2.07], "C2–Ir(s)": [2.17, 2.2], "C3–Ir(s)": [2.05], "O6–Ir(s)": [1.85]}, "own_bonds_Å": {"C1–C2": 1.43, "C2–C3": 1.43, "C3–H4": 1.1, "H5–O6": 1.19}, "bader_charge_e": -1.06, "bader_charges_e": {"C1": -0.34, "C2": -0.2, "C3": -0.26, "H4": 0.09, "H5": 0.43, "O6": -0.79}, "work_function_eV": {"clean": 5.53, "with_it": 5.5}, "d_band_centre_of_the_bonded_atoms_when_clean_eV": -2.07, "largest_move_of_a_slab_atom_Å": 0.17, "wavenumbers_cm-1": "1500i 142 220 298 376 430 452 460 473 594 647 706 929 978 1142 1232 1296 3021", "structure_Å": "C1 0.00 0.00 0.10; C2 -0.78 -0.84 0.96; C3 -1.91 -0.65 1.81; H4 -2.08 -1.25 2.71; H5 -2.87 0.46 1.86; O6 -3.91 1.03 1.72; Ir(s) 0.93 -1.08 -1.37; Ir(s) -1.27 0.69 -1.38; Ir(s) 1.20 1.50 -0.55; Ir(s) -2.73 -1.24 0.03; Ir(s) -0.54 -2.81 0.08; Ir(s) -4.75 0.63 0.12"}}, "run_times": ["a search for a fragment's poses with the learned potential PET-MAD (77 atoms): 474 s on 16 vCPUs (Intel Xeon).", "a search for a step's saddles with the learned potential PET-MAD (78 atoms): 1,556 s on 16 vCPUs (AMD EPYC).", "rev-vdW-DF2 search for a saddle and its ends in our DFT code, with the learned potential PET-MAD choosing the steps, 2 runs (78 atoms): 750 to 982 s each on 16 vCPUs (AMD EPYC, Intel Xeon).", "rev-vdW-DF2 relaxation of a slab in our DFT code (72 atoms): 37 s on 16 vCPUs (AMD EPYC).", "rev-vdW-DF2 single point on a slab in our DFT code, with a search for lower electronic states, 3 runs (72 to 78 atoms): 23 to 404 s each on 16 vCPUs (AMD EPYC).", "r²SCAN+rVV10 single point on a slab in our DFT code, with a search for lower electronic states, 2 runs (72 to 78 atoms): 120 to 508 s each on 16 vCPUs (AMD EPYC, Intel Xeon).", "optB88-vdW single point on a slab in our DFT code, with a search for lower electronic states, 2 runs (72 to 78 atoms): 48 to 58 s each on 16 vCPUs (AMD EPYC).", "RPBE single point on a slab in our DFT code, with a search for lower electronic states, 2 runs (72 to 78 atoms): 37 to 58 s each on 16 vCPUs (AMD EPYC).", "searches for saddles and their ends with a learned potential, and not DFT (78 atoms): 14 s on one shared H100.", "rev-vdW-DF2 force constants of an adsorbate by finite differences in our DFT code (78 atoms): 1,469 s on 16 vCPUs (Intel Xeon)."]}